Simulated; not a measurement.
{"formula": "Pd6Pt2Bi", "space_group": "C2/m", "property": "plasma frequency and Fermi velocity", "method": {"name": "r²SCAN", "program": "The DFT code and BoltzTraP2 26.3.1", "known_error": "In our tests on 28 metals, its plasma frequencies missed the measured ones by 13% in the median and were mostly too high, most of all in the magnets Fe and FeSn, at 1.7 and 2.6 times the measured."}, "notes": ["BoltzTraP2 interpolated the bands from 3350 irreducible k-points. The sums over the Fermi surface are at 300 K, without spin–orbit coupling. The plasma frequency is Drude's, unscreened. All electrons are taken to have one mean free path λ, which isn't calculated. Correlations that make electrons heavier are left out."], "structure": {"cell": {"a": 11.67, "b": 4.068, "c": 6.355, "beta": 107.9}, "sites": [["Pd", "4i", 0.1122, 0, 0.6644], ["Pd", "4i", 0.2238, 0, 0.3359], ["Pd", "4i", 0.3321, 0, 0.0009], ["Pt", "4i", 0.4424, 0, 0.6548], ["Bi", "2a", 0, 0, 0]], "relaxed_in": "r²SCAN", "starting_structure": "a calculated one from the Alexandria database"}, "values": {"plasma_frequency_eV": 3.96, "rms_fermi_velocity_1e5_m_per_s": 3.05, "resistivity_times_mean_free_path_1e-16_ohm_m2": 11.2, "lowest_plasma_frequency_eV": 3.31, "highest_plasma_frequency_eV": 4.27, "resistivity_times_mean_free_path_along_best_axis_1e-16_ohm_m2": 9.44, "resistivity_times_mean_free_path_along_worst_axis_1e-16_ohm_m2": 14.7}, "ground_state": {"method": "r²SCAN", "program": "dft", "energy_above_hull_meV_per_atom": 45, "magnetic_order": "none"}, "notes_on_the_results": {"notes": ["The plasma frequency is 4.27 eV at 8° from the normal to the bc plane, 4.22 along b and 3.31 at 8° from c, with a root mean square of 3.96. On their own k-mesh, these sums have 1.03 states per eV and atom at the Fermi level.", "The resistivity times λ is 9.44 × 10⁻¹⁶ Ω m² at 4° from a, 10.5 along b and 14.7 at 4° from the normal to the ab plane, with a harmonic mean of 11.2."]}, "run_times": {"this_property": ["r²SCAN single point with band energies, 11 runs (9 atoms, 360 k-points): from 10 s (bands at 320 k-points) to 20 s (bands at 837 k-points) on 16 vCPUs (AMD EPYC), summing to 2.9 min.", "BoltzTraP2, band interpolation and Boltzmann transport, 3 runs (9 atoms): from 4 s (8 bands, 164 irreducible k-points) to 13 s (9 bands, 1,171 irreducible k-points) on 4 vCPUs (AMD EPYC), summing to 23 s.", "BoltzTraP2, band interpolation and Boltzmann transport (9 atoms, 9 bands, 3,350 irreducible k-points): 27 s on 32 vCPUs (AMD EPYC).", "Together these used 62 vCPU-minutes."]}}